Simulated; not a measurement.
{"formula": "Bi4Ge3O12", "space_group": "I-43d", "property": "an insulator's optical gap, which is its quasiparticle gap less the exciton's binding", "method": {"name": "G₀W₀ with the Bethe–Salpeter equation, starting from the crystal as relaxed in r²SCAN", "program": "dft", "as_run": ["Optical gap by G₀W₀ and the Bethe–Salpeter equation, in the DFT code, from r²SCAN's states on its structure from r²SCAN. Spin–orbit coupling, phonons and the ions' screening are left out."], "by_quantity": ["optical gap: G₀W₀ and the Bethe–Salpeter equation, for the lowest exciton, which may be dark or indirect"], "in_general": "The lowest singlet exciton's binding energy is taken off G₀W₀'s gap from r²SCAN, which copper can make 1 eV too low. Spin–orbit coupling, phonons and the ions' screening are left out. The result missed 45 measured optical gaps above 3 eV by 0.4 eV on average, against HSE06's 0.8. It was 0.3 eV too high in d⁰ and f⁰ oxides under 5 eV, probably partly because our basis is incomplete, and averaged 0.3 too low above 5 eV. The DFT code calculates the quasiparticle levels and solves the equation. Our own scripts extrapolate both in k-points and basis, subtract the binding from the gap, and use the Wannier–Mott formula for an exciton that is too wide.", "caveats": ["No parameter was fitted to measurement, but r²SCAN is G₀W₀'s usual start here because it came nearest to measured gaps in tests, which may have included this crystal."]}, "notes": ["Optical gap by G₀W₀ and the Bethe–Salpeter equation, in the DFT code, from r²SCAN's states on its structure from r²SCAN. Spin–orbit coupling, phonons and the ions' screening are left out."], "values": {"optical_gap_by_G₀W₀_and_the_Bethe–Salpeter_equation_in_eV": 5.02, "energy_of_the_lowest_direct_exciton_by_G₀W₀_and_the_Bethe–Salpeter_equation_in_eV": 5.06, "excess_of_the_least_direct_gap_over_the_band_gap_by_G₀W₀_before_the_exciton_in_eV": 0.04, "binding_energy_of_the_exciton_that_the_optical_gap_counts_in_eV": 0.61, "band_gap_by_G₀W₀_before_the_exciton_in_eV": 5.63, "is_found_to_have_a_dark_or_weak_lowest_exciton_with_no_bright_line_within_0.4_eV_(counted_as_no_if_its_brightness_isn't_calculated)": false}, "structure": {"cell": {"a": 10.543}, "sites": [["Bi", "16c", 0.0865, 0.0865, 0.0865], ["Ge", "12a", 0.375, 0, 0.25], ["O", "48e", 0.0383, 0.1238, 0.6804]], "relaxed_in": "r²SCAN", "starting_structure": "a measured one from the Crystallography Open Database"}, "notes_on_the_results": {"notes": ["Band gap by G₀W₀: 5.63 eV, indirect, from H to a point near k = (0.5, 0, 0). At their nearest, the two edges' k-points lie 0.30 Å⁻¹ apart. The least direct gap is 5.67 eV, at a point near k = (0.8, 0, 0). Here k is in the reciprocal axes of the conventional cell.", "On r²SCAN's bands, all moved by one shift, the equation binds the lowest singlet exciton by 0.62 eV below the least direct gap, with an electronic permittivity of 3.84 in the random-phase approximation, after numerical corrections to the 0.58 and 0.59 eV that meshes of 8 and 32 k-points give. On G₀W₀'s own levels, by a run on a coarse mesh, that becomes 0.61 eV.", "The lowest singlet (3 states alike) is dark, with an oscillator strength under 0.0001 per nm³. It sets the optical gap all the same, since it can still absorb a little, by itself or with a phonon. The first bright line lies about 16 meV above it.", "Optical gap: 5.02 eV, with a numerical error of about 0.09 eV. The binding energy is taken off the band gap, which lies a little under the least direct one.", "Spin–orbit coupling narrows r²SCAN's gap by 0.47 eV, which isn't included."], "on_the_method": {"uncertainty_of_the_calculation": {"optical gap": "0.09 eV"}}}, "run_times": {"this_calculation": ["G₀W₀@r²SCAN quasiparticle energies with their ground state, 4 runs (38 atoms): from 89 s (1 k-point, 1,638 bands, 105 eV screening cutoff) to 17 min (16 k-points, 1,505 bands, 100 eV screening cutoff) on 16 vCPUs (AMD EPYC), summing to 29 min.", "G₀W₀@r²SCAN quasiparticle energies with their ground state (38 atoms, 1 k-point, 1,505 bands, 100 eV screening cutoff): 3.7 min on 4 vCPUs (Intel Xeon).", "G₀W₀@r²SCAN quasiparticle energies with their ground state (38 atoms, 1 k-point, 5,784 bands, 260 eV screening cutoff): 12 min on 60 vCPUs (AMD EPYC).", "r²SCAN single point with band energies, 2 runs (38 atoms, 4×4×4 k-mesh): 23 s (bands at 4 k-points) and 56 s (bands at 53 k-points) on 16 vCPUs (AMD EPYC).", "r²SCAN single point with band energies, 2 runs (38 atoms): 35 s (3×3×3 k-mesh, bands at 3 k-points) and 57 s (4×4×4 k-mesh, bands at 1 k-point) on 4 vCPUs (Intel Xeon).", "r²SCAN DFPT permittivity and Born charges with their ground state (38 atoms, 3×3×3 k-mesh): 76 s on 16 vCPUs (AMD EPYC).", "BSE@r²SCAN singlet and triplet excitons with their ground state and RPA screening, 4 runs (38 atoms): from 64 s (2×2×2 k-mesh, 56 valence and 12 conduction bands, 471 empty bands in the screening, 50 eV screening cutoff) to 7.5 min (2×2×2 k-mesh, 80 valence and 47 conduction bands, 1,535 empty bands in the screening, 110 eV screening cutoff) on 16 vCPUs, summing to 17 min.", "BSE@G₀W₀@r²SCAN singlet exciton with its quasiparticle energies and ground state (38 atoms, 2×2×2 k-mesh, 56 valence and 12 conduction bands, 1,331 empty bands in the screening, 100 eV screening cutoff): 6.8 min on 16 vCPUs (AMD EPYC).", "r²SCAN+SOC single point with band energies (38 atoms, 3×3×3 k-mesh, with a search for the band edges over many further k-points): 13 min on 16 vCPUs (AMD EPYC).", "Together these used 31 vCPU-hours."]}}